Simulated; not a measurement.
{"formula": "PdAuZn2", "space_group": "P4/mmm", "property": "relaxed structure and formation energy", "method": {"name": "r²SCAN", "program": "dft", "known_error": "On alloys and other crystals with few anions or none in our tests, it missed measured formation enthalpies by 0.05 eV per atom and volumes by 1.5% on average. Its competing phases and elements may have used any of our builds. Put on one zero, their energies agreed within 0.13 meV per atom in nine of ten, but about one magnetic run in fifty ended in another state."}, "notes": ["A learned potential took the relaxation's first steps, and DFT finished it. No distortion of lower symmetry was looked for, except any that an order of spins or orbitals brings, so the crystal may be unstable against one.", "The values with spin–orbit coupling rest on a further run, with no atom moved. All the others leave it out.", "The hull is built from a list of measured and predicted phases of these elements, in the same method. Most of those were relaxed by a learned potential and then loosely by DFT, which in a few left the potential's cell as it was.", "In our tests the cohesive energies of 22 transition metals missed by 0.4 eV per atom on average, and a compound carries its elements' errors in proportion.", "The states at the Fermi level are averaged over about 0.1 eV.", "The formation energy is relative to fcc Pd (ferromagnetic in r²SCAN, unlike the real metal; the moments lower that metal by about 10 meV per Pd atom), fcc Au and hcp Zn."], "values": {"formation_energy_eV_per_atom": -0.407, "energy_above_hull_meV_per_atom": 6, "cohesive_energy_eV_per_atom": 3.02, "band_gap_eV": 0.0, "states_at_fermi_level_per_eV_per_atom": 0.32, "unenhanced_sommerfeld_coefficient_mJ_per_K2_per_mol_of_atoms": 0.75, "density_g_per_cm3": 12.21, "volume_Å3_per_atom": 14.76, "magnetic_order": "none", "formation_energy_with_spin_orbit_eV_per_atom": -0.413, "band_gap_with_spin_orbit_eV": 0.0, "states_at_fermi_level_with_spin_orbit_per_eV_per_atom": 0.32, "dimensions_of_bonding": 3, "is_polar": false, "nearest_neighbours_Å": {"Au–Zn": 2.69, "Pd–Zn": 2.69}, "neighbours": {"Pd": "8 Zn at 2.69 Å and 4 Au at 2.94 Å [cuboctahedron]", "Au": "8 Zn at 2.69 Å and 4 Pd at 2.94 Å [cuboctahedron]", "Zn": "4 Pd at 2.69 Å, 4 Au at 2.69 Å and 4 Zn at 2.94 Å [cuboctahedron]"}, "shortest_distances_of_other_pairs_Å": {"Pd–Pd": 3.41, "Au–Au": 3.41}, "lowest_mixture_of_other_formulas": [{"formula": "PdZn", "space_group": "P4/mmm", "share_of_atoms": 0.5, "formation_energy_eV_per_atom": -0.596, "structure_is_from": "the Materials Project"}, {"formula": "AuZn", "space_group": "P2_13", "share_of_atoms": 0.5, "formation_energy_eV_per_atom": -0.232, "structure_is_by_analogy": true}], "energy_above_that_mixture_meV_per_atom": 6}, "structure": {"cell": {"a": 4.159, "c": 3.413}, "sites": [["Pd", "1a", 0, 0, 0], ["Au", "1c", 0.5, 0.5, 0], ["Zn", "2e", 0, 0.5, 0.5]], "relaxed_in": "r²SCAN", "before_relaxation": {"source": "a calculated one from the Open Quantum Materials Database", "space_group": "P4/mmm", "cell": {"a": 4.127, "c": 3.577}, "sites": [["Pd", "1a", 0, 0, 0], ["Au", "1c", 0.5, 0.5, 0], ["Zn", "2e", 0, 0.5, 0.5]]}}, "notes_on_the_results": {"notes": ["The AuZn in the mixture lies 10 meV per atom below a measured form, which is in space group Pm-3m (COD 1510322).", "Another structure of this formula, one from Alexandria in space group P4/mmm too, lies 3 meV per atom above the crystal, which counts as a tie, and has nearly the same volume.", "No lower state came from starting with parallel spins."]}, "run_times": {"relaxation_and_ground_state": ["The learned potential PET-MAD, first guess at the structure, which DFT may not use (4 atoms): 13 s on 4 vCPUs (AMD EPYC).", "r²SCAN single point, 4 runs (4 atoms): from 6 s (504 k-points, light settings) to 9 s (504 k-points, spin-polarised, light settings) on 4 vCPUs (AMD EPYC), summing to 29 s.", "r²SCAN relaxation (4 atoms, 686 k-points, 13 steps): 21 s on 4 vCPUs (AMD EPYC).", "r²SCAN relaxation (4 atoms, 3,388 k-points, 6 steps): 13 s on 16 vCPUs (AMD EPYC).", "r²SCAN single point with band energies (4 atoms, 768 k-points, bands at 328 k-points): 9 s on 4 vCPUs (AMD EPYC).", "r²SCAN single point with density of states (4 atoms, 2,662 k-points): 14 s on 4 vCPUs (AMD EPYC).", "r²SCAN+SOC single point with density of states (4 atoms, 2,662 k-points): 16 s on 16 vCPUs (AMD EPYC).", "Together these used 13 vCPU-minutes."]}}